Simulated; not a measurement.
{"step": "SiHI3* → SiI3* + H*", "face": "NiSi₂(111)", "about": "Part of a network of reactions for the thermal atomic layer deposition of NiSi2 on itself. The slab was cut from the crystal at rev-vdW-DF2's lattice (a = 5.437 Å), and is 10.9 Å thick, with its lowest 50% of atoms held and Si outermost. In rev-vdW-DF2 it had the lowest surface energy of 18 endings of 9 low-index faces that aren't polar, each in its smallest cell, at chemical potentials midway between those of the film's equilibria with its two neighbouring solids. In rev-vdW-DF2's tests of this slab with Cl, CO and an adatom, a finer k-mesh than the energies' moved an energy of adsorption by up to 0.02 eV (2.5%), a wider cell (where the site was the same) by 0.009 eV (1.1%), and more held layers by 0.01 eV (1.2%), where the percentages are of those energies' mean size.", "method": "Plane-wave PAW DFT in our DFT code. rev-vdW-DF2 made the structures and vibrations, from starts that learned potentials proposed, and r²SCAN+rVV10, optB88-vdW and RPBE are single points on those structures. optB88-vdW is close kin to rev-vdW-DF2, so their agreement shows little, and RPBE has no dispersion, so it binds large fragments too weakly. A star marks what is adsorbed. Each fragment is alone in its cell on a clean face, where a film that grows is crowded and rough. Energies are electronic, with no zero-point energy unless they say so. The slab is Ni36Si72, with its lowest 54 atoms held, in a cell of 1.15 nm² by 30 Å, with a dipole correction. Its k-mesh is 2×2 shifted for structures and 3×3 shifted for energies, which are extrapolated from a Gaussian smearing of 0.2 eV. Each energy had a search for lower electronic states. rev-vdW-DF2's also tested for a magnet, and the other methods have spin only where it found one. Wavenumbers are with the slab held still, so by the reduced mass the stretch of a bond to one of its atoms is too low, by up to about half where that atom is much the lighter. Reactants and products are each at their lowest found, and apart, from runs that aren't among those timed here. For a metal complex that any cycle doses, a whole silane, H2, O2, O3 and N2O, that is only among the forms in which it lands from the gas. Free molecules and solids were relaxed in rev-vdW-DF2 too, in cells and meshes of their own, and each method has one cutoff for them and the slab. Atoms count as bonded within 1.22 times the sum of their covalent radii plus 0.1 Å, and hollows of different stacking aren't told apart.", "search": "The learned potential PET-MAD began 18 scans and 40 guesses with the bonds half made, and refined the lowest, which it also tried at 24 other places. Another learned potential climbed from 32 copies of the lowest tops. DFT tried 2 of the lowest paths, and a lower one may exist. Moves between sites and conformers are taken to be faster than the step. One calculator jumped between all these structures, which is the likely cause of any warning on its trajectory's energy.", "known_errors": ["Against 15 barriers of small molecules on Ru, Rh, Ir and NiAl, derived from measurements (three are those of functionals that match molecular beams, one of them RPBE), the mean absolute error was 0.41 eV (46% of the mean size) in rev-vdW-DF2, 0.50 (55%) in r²SCAN+rVV10, 0.35 (39%) in optB88-vdW and 0.16 (18%) in RPBE. On average rev-vdW-DF2 put the 7 from the gas 0.56 eV (77%) too low, the 5 splittings on the surface 0.29 eV (31%) too low and the 3 recombinations 0.28 eV (22%) too high. In rev-vdW-DF2, 29 differences between them of over 0.2 eV (0.87 on average) were 58% off, and 86% had the right sign. So rev-vdW-DF2 missed our pass mark (0.2 eV and 25%, with differences under 50% off and 85% right in sign). RPBE met it. Trends between faces are barely tested. No measured case had a halogen, a precursor or a large ligand, or was on Mo or a silicide.", "A random 162 steps were searched again on PET-MAD alone, about three times as hard and from another seed. In rev-vdW-DF2 its top was over 0.1 eV lower (about 14% of a typical barrier) in 24, and that much higher in 11. Only 10 of the lower ones were converged saddles that lead to the products, and those were at most 0.5 eV lower.", "As a test of the program alone, VASP made r²SCAN+rVV10 single points on the same structures for 1099 steps of smaller fragments without spin. Its barriers differed from our DFT code's by a mean 0.004 eV (0.6% of their mean size), and by at most 0.03."], "outcome": "The top is a saddle that was converged on DFT's forces, with a negative curvature along its mode. DFT relaxations from its two sides gave the structures before and after it. Those could stop at 0.05 eV/Å, so either may be a shelf and no true minimum.", "top_above_the_reactants_eV": {"r²SCAN+rVV10": 0.59, "optB88-vdW": 0.51, "RPBE": 0.34}, "top_above_the_free_molecule_eV": {"r²SCAN+rVV10": -0.1, "optB88-vdW": -0.32, "RPBE": 0.67, "signs": "differ, but only by RPBE's"}, "reaction_energy_eV": {"rev-vdW-DF2": -0.98, "r²SCAN+rVV10": -1.13, "optB88-vdW": -0.96, "RPBE": -0.87, "range": "0.26 eV, 26% of their mean size (0.17 eV without RPBE)", "signs": "agree"}, "rates": {"about": "By transition-state theory, at kT/h over the highest in free energy of the top and the two sides, with no tunnelling, diffusion or count of equivalent paths. Where two fragments meet, a constant is per site, and is to be multiplied by both coverages. The adsorbate's atoms vibrate harmonically on a rigid slab, with imaginary modes and those under 50 cm⁻¹ raised to that, which understates the entropy of what is loosely bound.", "°C": [200, 300, 400], "forward": {"rev-vdW-DF2_zero_point_change_to_the_top_eV": -0.11, "rev-vdW-DF2_prefactor_over_the_top_at_300_°C_per_s": "6.6e+12", "log10_rate_constant_per_s": {"rev-vdW-DF2": [8.9, 9.6, 10.2], "r²SCAN+rVV10": [7.6, 8.6, 9.2], "optB88-vdW": [8.5, 9.3, 9.9], "RPBE": [10.3, 10.8, 11.1], "range": [2.7, 2.2, 1.9], "range_without_RPBE": [1.3, 1.0, 1.0]}}, "backward": {"rev-vdW-DF2_zero_point_change_to_the_top_eV": -0.08, "rev-vdW-DF2_prefactor_over_the_top_at_300_°C_per_s": "7.1e+12", "log10_rate_constant_per_s": {"rev-vdW-DF2": [-1.7, 0.9, 2.7], "r²SCAN+rVV10": [-4.6, -1.6, 0.6], "optB88-vdW": [-1.9, 0.7, 2.5], "RPBE": [0.8, 2.9, 4.4], "range": [5.4, 4.5, 3.8], "range_without_RPBE": [2.9, 2.5, 2.1]}}, "from_the_gas": {"about": "Of an ideal gas that is trapped at every collision, and then either leaves or takes this step, on 15 sites a nm².", "collisions_per_site_and_s_at_10_Pa": [4000.0, 3600.0, 3300.0], "log10_chance_per_collision": {"rev-vdW-DF2": [-1.8, -2.1, -2.3], "r²SCAN+rVV10": [-3.1, -3.2, -3.2], "optB88-vdW": [-0.8, -1.3, -1.6], "RPBE": [-11.3, -10.0, -9.0], "range": [10.5, 8.7, 7.4], "range_without_RPBE": [2.3, 1.9, 1.6]}}}, "in_rev-vdW-DF2": {"apart": {"SiHI3*": "no bond to the slab", "H*": "H to 1 Si", "SiI3*": "Si to 1 Si"}, "along_the_path": {"before": {"eV_against_the_top_on_the_structures_mesh": -0.35, "parting_Si2–H3_Å": 1.49, "bonded": "no bond to the slab"}, "top": {"eV_against_the_top_on_the_structures_mesh": 0.0, "parting_Si2–H3_Å": 1.8, "bonded": "H to 1 Si; I to 1 Si"}, "after": {"eV_against_the_top_on_the_structures_mesh": -0.32, "parting_Si2–H3_Å": 2.83, "bonded": "H to 1 Si; I to 1 Si (×2)"}}, "at_the_top": {"bonds_to_the_slab_Å": {"H3–Si(s)": [1.7], "I4–Si(s)": [2.84]}, "own_bonds_Å": {"I1–Si2": 2.52, "Si2–H3": 1.8, "Si2–I4": 2.68, "Si2–I5": 2.54}, "bader_charge_e": -0.43, "bader_charges_e": {"I1": -0.37, "Si2": 1.01, "H3": -0.38, "I4": -0.3, "I5": -0.39}, "work_function_eV": {"clean": 4.74, "with_it": 4.95}, "largest_move_of_a_slab_atom_Å": 0.06, "wavenumbers_cm-1": "77i 10 13 16 29 38 51 56 81 167 273 345 583 724 821", "structure_Å": "I1 0.00 0.00 5.69; Si2 0.76 -0.16 3.29; H3 0.07 -0.60 1.68; I4 1.94 2.20 2.84; I5 2.70 -1.79 3.17; Si(s) 0.02 -0.93 0.01; Si(s) 1.94 2.36 0.01"}}, "notes": ["SiHI3* is taken as it lands from the gas, with no full bond from its Si to the slab. A form with one may be much lower, and may be the one in which it lands on another face.", "In RPBE the reactant lies above the free molecule at this structure, so that method's rates here mean little."], "run_times": ["a search for a fragment's poses with the learned potential PET-MAD (113 atoms): 515 s on 16 vCPUs (AMD EPYC).", "a search for a step's saddles with the learned potential PET-MAD (113 atoms): 2,617 s on 16 vCPUs (AMD EPYC).", "rev-vdW-DF2 search for a saddle and its ends in our DFT code, with the learned potential PET-MAD choosing the steps, 2 runs (113 atoms): 1,628 to 5,699 s each on 16 vCPUs (AMD EPYC, Intel Xeon).", "rev-vdW-DF2 relaxation of a slab in our DFT code (108 atoms): 33 s on 16 vCPUs (AMD EPYC).", "rev-vdW-DF2 single point on a slab in our DFT code, with a search for lower electronic states, 3 runs (108 to 113 atoms): 26 to 335 s each on 16 vCPUs (AMD EPYC).", "r²SCAN+rVV10 single point on a slab in our DFT code, with a search for lower electronic states, 2 runs (108 to 113 atoms): 154 to 243 s each on 16 vCPUs (AMD EPYC, Intel Xeon).", "optB88-vdW single point on a slab in our DFT code, with a search for lower electronic states, 2 runs (108 to 113 atoms): 47 to 128 s each on 16 vCPUs (AMD EPYC).", "RPBE single point on a slab in our DFT code, with a search for lower electronic states, 2 runs (108 to 113 atoms): 34 to 79 s each on 16 vCPUs (AMD EPYC, Intel Xeon).", "searches for saddles and their ends with a learned potential, and not DFT (113 atoms): 6 s on one shared H100.", "rev-vdW-DF2 force constants of an adsorbate by finite differences in our DFT code (113 atoms): 1,616 s on 16 vCPUs (Intel Xeon)."]}